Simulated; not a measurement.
{"material": "amorphous Zn₃₈Sn₃₇In₂₅ oxide", "nominal_atomic_percent": {"In": 10.02, "O": 59.92, "Sn": 14.83, "Zn": 15.23}, "how_its_cells_were_made": "The learned potential PET-MAD-S 1.6 cooled 6 melts of about 100 atoms (starting temperature 3000 to 3700 K) at 67 to 81 K/ps, with its pressure corrected to DFT's, to 45% of their starting temperature, and then to 300 K in a few ps. VASP, in r²SCAN+rVV10 without spin, then relaxed each glass's atoms and volume at 0 K. Springs kept the hot anions from pairing. So fast a quench leaves more disorder than a real glass has, and the composition may really crystallise or unmix.", "cell": "Number 2 of 6. One cell's values scatter about the glass's.", "atoms_in_the_cell": {"In": 10, "O": 60, "Sn": 15, "Zn": 15}, "structure": {"method": "A learned potential's quench, last relaxed in r²SCAN+rVV10 by our DFT code.", "cubic_cell_side_angstrom": 10.793, "positions_angstrom": {"In": [[3.85, 1.18, 8.43], [6.64, 5.36, 9.84], [10.44, 2.17, 2.5], [9.88, 9.38, 2.81], [3.02, 9.59, 10.49], [10.55, 7.84, 5.82], [7.84, 0.82, 7.99], [4.27, 6.72, 1.29], [5.39, 3.86, 7.18], [3.56, 1.68, 1.88]], "O": [[3.06, 5.29, 0.39], [6.66, 7.03, 8.54], [2.66, 8.01, 1.96], [9.23, 9.53, 4.94], [7.33, 4.73, 6.57], [4.06, 2.48, 10.29], [5.26, 9.55, 5.41], [6.6, 3.35, 8.83], [10.36, 7.34, 8.4], [2.09, 5.74, 8.38], [1.55, 2.43, 1.49], [5.6, 1.3, 1.44], [7.22, 9.59, 7.47], [9.87, 1.43, 0.57], [9.52, 4.15, 1.59], [0.99, 9.39, 6.49], [1.57, 8.93, 9.22], [8.21, 2.16, 2.86], [4.71, 10.41, 9.47], [3.25, 0.56, 6.46], [7.97, 10.05, 1.9], [2.35, 3.84, 5.14], [7.29, 0.78, 10.01], [3.93, 3.58, 2.49], [9.27, 2.44, 9.02], [2.97, 10.55, 1.46], [8.65, 7.43, 2.27], [1.06, 3.78, 9.77], [10.44, 2.65, 4.54], [5.74, 1.28, 7.38], [10.29, 9.37, 0.69], [7.01, 0.44, 4.66], [9.37, 5.36, 4.07], [1.92, 0.76, 9.4], [4.45, 5.5, 5.98], [5.34, 8.63, 2.17], [0.0, 6.33, 0.21], [10.5, 4.62, 7.13], [6.46, 4.78, 3.75], [4.25, 8.24, 7.44], [6.54, 7.5, 4.67], [8.79, 5.16, 9.22], [6.31, 6.42, 0.85], [7.42, 8.94, 10.3], [0.14, 7.71, 3.48], [0.55, 1.24, 6.87], [3.84, 6.12, 3.37], [5.11, 2.83, 5.31], [4.33, 7.92, 10.22], [3.05, 8.48, 4.6], [1.06, 5.31, 2.86], [8.62, 7.25, 6.19], [4.07, 0.55, 3.71], [8.37, 2.13, 6.53], [0.19, 0.25, 3.33], [1.28, 6.39, 5.47], [7.08, 3.77, 0.53], [9.58, 10.42, 8.83], [3.3, 3.15, 7.74], [4.7, 5.21, 8.91]], "Sn": [[8.86, 10.55, 10.77], [2.01, 6.96, 3.63], [5.81, 8.82, 8.85], [8.77, 3.75, 7.64], [3.05, 4.18, 9.52], [10.08, 6.0, 2.15], [7.3, 9.25, 5.45], [4.4, 4.36, 4.22], [0.11, 5.47, 9.04], [7.09, 8.21, 1.35], [0.67, 10.48, 8.16], [6.07, 2.25, 10.55], [3.75, 9.5, 2.99], [5.11, 0.8, 5.48], [7.68, 5.88, 4.96]], "Zn": [[2.97, 9.38, 6.38], [2.49, 5.25, 6.52], [0.78, 1.96, 10.46], [8.48, 7.21, 8.16], [0.26, 4.46, 4.99], [3.57, 6.94, 8.7], [0.08, 0.64, 5.15], [2.18, 4.25, 1.74], [6.9, 0.72, 2.69], [0.1, 8.1, 10.22], [2.07, 2.31, 6.26], [9.02, 3.3, 10.7], [4.78, 7.47, 5.61], [8.43, 2.09, 4.71], [7.56, 3.94, 2.41]]}}, "density": {"method": "The volume that VASP's r²SCAN+rVV10 gave after the learned potential's quench.", "known_error": "It was 4% from the measured density (root mean square) in 45 oxide glasses and dense films.", "g_per_cm3": 6.43}, "thermal_conductivity": {"method": "Calculated by the harmonic theory of Allen and Feldman, in r²SCAN+rVV10 without spin, by our plane-wave PAW DFT code. That relaxed the cell's atoms again at its volume, to 0.003 eV/Å, and found its force constants by perturbation theory, at 500 eV and Γ. They were interpolated to 4×4×4 wavevectors, with the long-ranged forces of the Born charges. A mode's diffusivity sums its couplings to the others by the heat flux, and we gave that sum's delta function a Gaussian's standard deviation of 1 meV, which is four spacings of the lower half of the modes. The modes have Bose–Einstein statistics, and the structure is frozen at every temperature. Anharmonicity, the long free paths of sound waves, any electrons' heat and a film's interfaces are left out.", "known_error": "It usually reads low, and it failed its check on films. For about 55 bulk oxide glasses at room temperature, it gave a median 0.8 of the measured value, and 0.65 to 1.1 for eight in ten. About a quarter of those were measured as diffusivities, which we multiplied by our own heat capacities. For 19 oxide and nitride films the median was 0.8 too, but that range was 0.5 to 1.6, and it predicted the changes between one laboratory's films no better than assuming none. In–Zn and In–Ga–Zn oxides read 0.45 to 0.75, and no oxide of Hf or Zr could be checked. Other temperatures are nearly unchecked, and the cold values can be much lower still, as Si₃N₄'s was at 100 K.", "cautions": ["Some of these results are doubtful; see the notes after them."], "at_300_k_w_per_m_k": 0.779, "along_x_y_and_z_at_300_k_w_per_m_k": [0.761, 0.77, 0.806], "by_temperature_w_per_m_k": {"100 K": 0.437, "150 K": 0.574, "200 K": 0.669, "250 K": 0.734, "300 K": 0.779, "400 K": 0.833, "500 K": 0.863, "600 K": 0.88}, "notes_on_the_results": {"cautions": ["In this cell, the Bragg reflections are near or over our limit for a glass, so there may be some crystalline order."]}}, "dielectric_response": {"method": "Perturbation theory in r²SCAN+rVV10 by our DFT code, on a shifted 2×2×2 mesh, with the ions' part from the harmonic modes at Γ. One soft mode can dominate that part in a cell.", "known_error": "These weren't themselves checked against measurements. In 356 oxide cells both constants were a median 2% above those of a method in VASP, whose static constant erred by about 25% against measured oxides. That one was 1.6 to 1.8 times too high for five of nine films with much La or Zr, and only 0.4 to 0.6 of the four highest measured constants, those of Nb₂O₅, SrTa₂O₆, LaLuO₃ and a bismuth borate.", "electronic_dielectric_constant": 4.32, "static_dielectric_constant": 18.1, "mean_born_charges_e": {"In": 3.31, "O": -2.09, "Sn": 3.99, "Zn": 2.16}}, "run_times": ["r²SCAN+rVV10 relaxation, perturbation theory with a field and Allen–Feldman sums in our DFT code (100 atoms): 625 s on 16 vCPUs (AMD EPYC)."]}